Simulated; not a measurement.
{"formula": "Tl2CuNiF6", "space_group": "P4/mmm", "property": "orbital make-up of the electronic states", "method": {"name": "r²SCAN+U (U = 3 eV on Cu and 2.4 eV on Ni), with Löwdin's projections of the states", "program": "our DFT code", "known_error": "In our tests on eleven compounds of Cr to Ni, VASP's U, which acts on other orbitals than our DFT code's, gave the d states 1 to 9 points more of the valence edge, in one made the lowest empty state another band's, and moved the d states' centre up by up to 0.4 eV and the anion's p down by up to 0.6 in the five where those were compared, while another choice of orbitals often changes a share by 10 to 60% of itself."}, "notes": ["Our DFT code projects the states on free atoms' orbitals, made orthogonal by Löwdin's method, and our own script averages over energy, so counts and shares are approximate.", "A shell's centre is the mean energy of the middle 80% of its filled states, over all its element's atoms, and its marks are the means around their 10% and 90% points. Its count includes its share of the bonds, so a formally empty shell has one too.", "What a shell has below the lowest energy that is counted, as in the 2s bands of N, O and F, is left out, so its count can be short.", "Energies are from the valence-band top, and states are counted down to −12 eV, or −17 for Tl 6s. A shell may have gaps between its marks, so its centre is a mean and needn't be a level. Weight in a distant band can pull a mark far out, and the centre too.", "The U lowers the filled states of the shell that it acts on and raises the empty ones, so these figures depend on its size.", "The shares of the highest filled and the lowest empty state are means over any states that are degenerate with them. Those within 0.3 eV can differ, since a flatter band nearby can outweigh that state.", "The rest of the states lies in shells that aren't named, such as most elements' outer s, or in no orbital, as between the atoms. Most metals' empty p shells aren't projected on, so their neighbours' counts and shares take in part of that weight.", "These states are calculated without spin–orbit coupling, which would split Tl 6p.", "The remaining notes are on the crystal's structure and ground state.", "In our tests on five chlorides and bromides, the gap in r²SCAN with a U was up to 1.5 eV too narrow. We have tested no fluoride, whose gap may be several eV too narrow.", "r²SCAN+U can choose the wrong magnetic order, or give one to a crystal that really has none.", "Where Cu is beyond divalent, the gap and the moments can be false: r²SCAN with a U gave both to LaCuO₃, whose films are paramagnetic metals (Wang et al., arXiv:2504.07369, 2025)."], "caution": "The crystal's structure or ground state is in some doubt; see the notes after the results.", "values": {"filled_shells": {"Tl 6s": {"electrons_per_atom": 1.9, "centre_eV": -2.02, "lower_mark_eV": -5.5, "upper_mark_eV": -0.3}, "Tl 6p": {"electrons_per_atom": 0.5, "centre_eV": -3.8, "lower_mark_eV": -5.4, "upper_mark_eV": -1.5}, "Cu 3d": {"electrons_per_atom": 9.1, "centre_eV": -4.39, "lower_mark_eV": -6.5, "upper_mark_eV": -2.4}, "Ni 3d": {"electrons_per_atom": 8.1, "centre_eV": -2.47, "lower_mark_eV": -5.5, "upper_mark_eV": -1.2}, "F 2p": {"electrons_per_atom": 5.7, "centre_eV": -3.62, "lower_mark_eV": -5.7, "upper_mark_eV": -1.7}}, "shares_within_0.3_eV_of_the_valence_band_top_percent": {"Tl 6s": 53, "F 2p": 41, "Ni 3d": 5, "Tl 6p": 1, "the rest": 1}, "shares_within_0.3_eV_of_the_conduction_band_bottom_percent": {"Cu 3d": 81, "F 2p": 14, "the rest": 4}, "shares_of_the_highest_filled_state_percent": {"Tl 6s": 53, "F 2p": 41, "Ni 3d": 5, "the rest": 1}, "shares_of_the_lowest_empty_state_percent": {"Cu 3d": 82, "F 2p": 10, "Tl 6p": 1, "the rest": 7}}, "structure": {"cell": {"a": 4.009, "c": 8.578}, "sites": [["Tl", "2g", 0, 0, 0.2574], ["Cu", "1c", 0.5, 0.5, 0], ["Ni", "1d", 0.5, 0.5, 0.5], ["F", "2e", 0, 0.5, 0.5], ["F", "2f", 0, 0.5, 0], ["F", "2h", 0.5, 0.5, 0.2615]], "relaxed_in": "r²SCAN+U (U = 3 eV on Cu and 2.4 eV on Ni)", "starting_structure": "a calculated one, made by putting other elements into a structure from the Materials Project or the Crystallography Open Database and relaxing it with the learned potential PET-OMat"}, "ground_state": {"method": "r²SCAN+U", "program": "our DFT code", "energy_above_hull_meV_per_atom": 22, "magnetic_order": "antiferromagnetic"}, "notes_on_the_results": {"notes": ["The remaining notes are on the crystal's structure and ground state.", "The electrons with a U may settle in several states, and this is the lowest that a search found in this cell."]}, "run_times": {"this_property": ["Our DFT code, r²SCAN+U single point with density of states (20 atoms, 100 k-points, 700-point k-mesh for the density of states, spin-polarised): 93 s on 16 vCPUs (Intel Xeon)."]}}